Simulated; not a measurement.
{"fragment": "CH", "formula": "CH", "face": "CoSi(100)", "about": "Part of a network of reactions for the thermal atomic layer deposition of CoSi on itself. The slab was cut from the crystal at rev-vdW-DF2's lattice (a = 4.419 Å), and is 7.5 Å thick, with its lowest 50% of atoms held and Co and Si outermost. In rev-vdW-DF2 it had the lowest surface energy, by only 1 to 3%, of 29 endings of 6 low-index faces that aren't polar, each in its smallest cell, at chemical potentials midway between those of the film's equilibria with its two neighbouring solids. In rev-vdW-DF2's tests of this slab with Cl, CO and an adatom, a finer k-mesh than the energies' moved an energy of adsorption by up to 0.008 eV (0.5%), a wider cell (where the site was the same) by 0.005 eV (0.3%), and more held layers by 0.01 eV (0.7%), where the percentages are of those energies' mean size. The clean slab has no moment in rev-vdW-DF2, but r²SCAN+rVV10 has a magnetic state that is 20 meV an atom lower, which isn't used.", "method": "Plane-wave PAW DFT. rev-vdW-DF2 made the structures and vibrations, from starts that learned potentials proposed, and r²SCAN+rVV10, optB88-vdW and RPBE are single points on those structures. optB88-vdW is close kin to rev-vdW-DF2, so their agreement shows little, and RPBE has no dispersion, so it binds large fragments too weakly. A star marks what is adsorbed. Each fragment is alone in its cell on a clean face, where a film that grows is crowded and rough. Energies are electronic, with no zero-point energy unless they say so. The slab is Co48Si48, with its lowest 48 atoms held, in a cell of 1.17 nm² by 22.5 Å, with a dipole correction. Its k-mesh is 2×2 shifted for structures and 3×3 for energies, which are extrapolated from a Gaussian smearing of 0.2 eV. Each energy had a search for lower electronic states. rev-vdW-DF2's also tested for a magnet, and the other methods have spin only where it found one. Free molecules and solids were relaxed in rev-vdW-DF2 too, in cells and meshes of their own, and each method has one cutoff for them and the slab. Atoms count as bonded within 1.22 times the sum of their covalent radii plus 0.1 Å, and hollows of different stacking aren't told apart. Wavenumbers are with the slab held still, so by the reduced mass the stretch of a bond to one of its atoms is too low, by up to about half where that atom is much the lighter.", "search": "The learned potential PET-MAD relaxed 32 starts, which were made by docking it at random sites. It then tried 16 changes to the lowest. Another learned potential relaxed 48 more starts. DFT relaxed 2 of the proposed structures.", "known_errors": ["Against 9 binding energies of H, O and small molecules on Ru, Rh and Ir, derived from measurements, the mean absolute error was 0.33 eV (29% of the mean size) in rev-vdW-DF2, 0.49 (43%) in r²SCAN+rVV10, 0.33 (29%) in optB88-vdW and 0.29 (25%) in RPBE. In rev-vdW-DF2, all of them were too strong. RPBE's error is mostly that of NH₃ and two alkanes, which it binds too weakly or not at all. In rev-vdW-DF2, 7 differences between them of over 0.2 eV (0.61 on average) were 25% off, and 100% had the right sign. So rev-vdW-DF2 missed our pass mark (0.2 eV and 25%, with differences under 50% off and 85% right in sign). Trends between faces are barely tested. No measured case had a halogen, a precursor or a large ligand, or was on Mo or a compound.", "A random 75 early fragments were searched again, about three times as hard and from another seed. In rev-vdW-DF2 that found a state over 0.1 eV lower (3% of a mean formation energy) in 6 of them, by at most 0.8 eV. The larger ones among them had had about 50 to 65 starts on PET-MAD, where later ones have 112."], "formation_energy_eV": {"reaction": "CH4(g) → CH* + 1.5 H2(g)", "rev-vdW-DF2": 1.26, "r²SCAN+rVV10": 1.24, "optB88-vdW": 1.26, "RPBE": 1.71, "range": "0.47 eV, 34% of their mean size (0.02 eV without RPBE)", "signs": "agree"}, "in_rev-vdW-DF2": {"bonded": "C to 2 Co and 2 Si", "bonds_to_the_slab_Å": {"C1–Si(s)": [1.82, 1.89], "C1–Co(s)": [2.14, 2.23]}, "own_bonds_Å": {"C1–H2": 1.09}, "bader_charge_e": -1.59, "bader_charges_e": {"C1": -1.65, "H2": 0.07}, "work_function_eV": {"clean": 4.79, "with_it": 4.69}, "d_band_centre_of_the_bonded_atoms_when_clean_eV": -1.2, "largest_move_of_a_slab_atom_Å": 0.33, "wavenumbers_cm-1": "287 549 654 774 892 3039", "poses_and_their_eV_above_it_on_the_structures_mesh": [["C to 2 Co and 2 Si", 0.0], ["C to 2 Co and 2 Si", 0.32]], "structure_Å": "C1 0.00 0.00 0.62; H2 -0.16 -0.37 1.64; Co(s) -1.69 -0.21 -0.81; Si(s) 0.44 -1.23 -0.75; Si(s) -0.17 1.73 0.10; Co(s) 2.00 0.41 -0.03"}, "run_times": ["a search for a fragment's poses with the learned potential PET-MAD (98 atoms): 128 s on 16 vCPUs (AMD EPYC).", "relaxations with a learned potential, and not DFT (98 atoms): 4 s on one shared H100.", "rev-vdW-DF2 relaxation of a slab, 3 runs (96 to 98 atoms): 26 to 128 s each on 16 vCPUs (AMD EPYC).", "rev-vdW-DF2 single point on a slab, with a search for lower electronic states, 3 runs (96 to 98 atoms): 20 to 509 s each on 16 vCPUs (AMD EPYC).", "r²SCAN+rVV10 single point on a slab, with a search for lower electronic states, 2 runs (96 to 98 atoms): 140 to 223 s each on 16 vCPUs (AMD EPYC).", "optB88-vdW single point on a slab, with a search for lower electronic states, 2 runs (96 to 98 atoms): 38 to 70 s each on 16 vCPUs (AMD EPYC).", "RPBE single point on a slab, with a search for lower electronic states, 2 runs (96 to 98 atoms): 33 to 55 s each on 16 vCPUs (AMD EPYC).", "rev-vdW-DF2 force constants of an adsorbate by finite differences in the DFT code (98 atoms): 270 s on 16 vCPUs (AMD EPYC)."]}